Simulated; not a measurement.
{"property": "adsorption energy", "adsorbate": "thiophene", "adsorbate_name": "thiophene", "adsorbate_formula": "C4H4S", "surface": "α-cristobalite SiO₂(101) with 4.9 single silanols per nm²", "series": ["Adsorption of aromatic rings on α-cristobalite SiO₂(101) with 4.9 single silanols per nm², changing the ring", "Adsorption of thiophene on hydroxylated crystalline oxides, changing the oxide", "Adsorption of thiophene on hydroxylated SiO₂, changing its form and face", "Adsorption of thiophene on the metals, nitrides and oxides that meet in selective deposition, changing the surface"], "definition": "The energy of the slab with one adsorbate, less those of the relaxed clean slab and the free adsorbate, so that a negative one means binding. It has no zero-point, thermal or spin–orbit term.", "method": "Plane-wave PAW DFT, with a dipole correction and Gaussian smearing of 0.01 eV, extrapolated to none. r²SCAN+rVV10 relaxed the slabs at a cutoff of 570 eV with the Γ point. rev-vdW-DF2, RPBE-D3, HSE06-D3 and ωB97M-V are self-consistent single points on those structures, at 510 eV (570 for ωB97M-V). D3 is the dftd3 library's, with zero damping for RPBE and Becke–Johnson damping for HSE06. The free adsorbate is in a box, at Γ, relaxed from a conformer that the learned potential OrbMol chose. The DFT code's cutoffs are the middle of a smooth edge, and its single points have its search for lower electronic states. The slab's runs have no spin, and that with the adsorbate was tested for a magnetic state.", "slab": "The slab was cut from the bulk crystal, with two sheets of tetrahedra. Its lowest layers are held at the bulk's places, and their cut bonds are capped with H. Its top was annealed with the learned potential PET-MAD-S 1.6, and r²SCAN+rVV10 then chose among several forms. Its cell has 64 O, 32 Si and 16 H, and one adsorbate on one side, which is 0.61 per nm².", "search": "The learned potential PET-MAD with D3 and another learned potential proposed poses from 240 starts and 50 further moves. DFT took a few steps in 10 trials, and went on to relax 4. The search was for the whole molecule, and didn't look for its reactions, whose products may lie much lower. Starts were put in contact, so a barrier may lie between the gas and a structure here.", "known_errors": "Against 14 measured energies of small molecules on hydroxylated silica, r²SCAN+rVV10 failed our check. It missed them by 0.51 eV on average (95% of their mean), mostly binding too strongly, and changes between like cases by 0.30 eV (326%). The other methods' errors in the energies were 83% in rev-vdW-DF2, 78% in RPBE-D3, 101% in HSE06-D3 and 93% in ωB97M-V. All but one of those cases set a powder against the best site of a small patch of glass, which has deep hollows and strained Si. They leave out additions across a Si–O bond, by a rule made after the first results. On quartz, the one crystal, r²SCAN+rVV10's error was 5%. In 76 adsorptions of molecules on silicon and, less often, its oxide and nitride, mostly weak ones, the mean differences from our values corrected to CCSD(T) were 8% (0.05 eV) for r²SCAN+rVV10, 10% for rev-vdW-DF2, 12% for ωB97M-V, 15% for RPBE-D3 and 17% for HSE06-D3. In 70 random cases, two searches that were at least as thorough as this one differed by over 0.05 eV in five (by up to 1.2 eV, or about 50%), and in a sixth only one of them found a minimum with the molecule whole. So a lower structure is missed in a few per cent or more. In 25 cases, 1.3 to 2 times the area moved the energy by 0.02 eV on average (1%), and 0.19 at most. In 27 cases on nine crystalline faces, a slab half as thick again moved it by 0.01 eV on average (1%) and 0.08 at most, but on rutile TiO₂(110) the thickness moved it by up to 0.3 eV (12%).", "adsorption_energy_eV": {"r²SCAN+rVV10": -0.55, "rev-vdW-DF2": -0.47, "RPBE-D3": -0.49, "HSE06-D3": -0.61, "ωB97M-V": -0.56}, "agreement": "The 5 functionals agree on the sign. They span 0.14 eV, or 25% of r²SCAN+rVV10's value.", "log10_of_the_desorption_rate_per_s": {"about": "Only an estimate, which takes the binding energy for the barrier. Its prefactor of 1e16 per second is assumed, and could be off by two or three powers of ten. Each 0.1 eV of error in the energy is about another, and r²SCAN+rVV10 mostly binds too strongly, so the true rate is probably higher, and may lie outside the range. A reaction may come first.", "150 °C": {"r²SCAN+rVV10": 9, "range_over_the_functionals": [9, 10]}, "300 °C": {"r²SCAN+rVV10": 11, "range_over_the_functionals": [11, 12]}}, "in_r²SCAN+rVV10": {"geometry": {"about": "A bond here is a distance within 0.4 Å of the sum of two covalent radii, or 0.3 Å with H.", "binding": "No atom of it is within bonding distance of the surface. It accepts 1 hydrogen bond.", "hydrogen_bonds_ang": [{"surface O–H···S": 2.58}], "height_of_its_lowest_C_over_the_outermost_O_ang": 1.31, "largest_move_in_the_slab_but_for_H_ang": {"O": 0.39}, "shortest_distance_to_its_periodic_images_ang": 9.35}, "parts_of_the_energy_eV": {"straining_the_slab": 0.09, "straining_the_adsorbate": 0.0, "joining_the_two_in_those_shapes": -0.64}, "rVV10's_term_within_the_whole_eV": -0.23, "bader_charges_e": {"net_on_the_adsorbate's_atoms": 0.05, "at_its_closest_bonds_before_and_after": {"surface H (which had bonds to 1 O)": [0.62, 0.61], "adsorbate S (which had bonds to 2 C)": [0.26, 0.28]}}, "dipole_of_the_free_adsorbate_debye": 0.51, "shift_of_the_vacuum_level_on_adsorption_eV": -0.25, "other_relaxed_structures": [{"binding": "No atom of it is within bonding distance of the surface, and it has no ordinary hydrogen bond.", "energy_from_the_same_zero_eV": -0.55}], "structure": {"about": "In Å, from the slab's nearest atom, with z along the outward normal.", "cell_ang": [[12.857, 0.0, 0.0], [-2.052, 12.692, 0.0], [0.0, 0.0, 29.0]], "adsorbate": ["C -0.33 -2.31 1.13", "C -0.50 -1.12 1.89", "C 0.70 -0.54 2.22", "S 2.02 -1.45 1.60", "C 0.98 -2.61 0.89", "H -1.15 -2.92 0.77", "H -1.45 -0.72 2.19", "H 0.88 0.35 2.79", "H 1.40 -3.44 0.35"], "nearest_atoms_of_the_slab": ["H 0.00 0.00 0.00", "H 3.16 0.09 -0.13", "O 3.91 -2.85 -0.70", "O -0.30 -4.02 -1.78", "O 2.22 -3.83 -2.46", "O -1.90 -5.72 -0.43", "Si 0.75 -3.21 -2.71", "O 0.18 0.48 -0.82", "O 0.86 -1.65 -2.31", "Si -1.57 -5.02 -1.87", "O 3.81 0.76 -0.32", "Si 3.76 -3.45 -2.20", "H 4.81 -2.66 -0.39", "O -2.89 -4.16 -2.22", "H -1.54 -6.61 -0.28"]}}, "orbital_levels_from_the_vacuum_eV": {"about": "A thin slab's edges differ from a thick crystal's, and may be those of either face. An empty level within 1.2 eV of the vacuum is left out.", "r²SCAN+rVV10": {"clean_slab_over_the_whole_zone": {"highest_filled": -8.31, "lowest_empty": -1.59}, "free_adsorbate": {"highest_filled": -6.04}, "with_the_adsorbate_on_the_mesh": {"highest_filled": -6.53, "lowest_empty": -1.75, "shares_of_those_on_the_adsorbate": [0.95, 0.9]}}, "HSE06": {"clean_slab_over_the_whole_zone": {"highest_filled": -9.17, "lowest_empty": -1.4}, "free_adsorbate": {"highest_filled": -6.53}, "with_the_adsorbate_on_the_mesh": {"highest_filled": -6.99, "lowest_empty": -1.41, "shares_of_those_on_the_adsorbate": [0.96, 0.88]}}}, "runs_below": "They are those on the slab with its adsorbate, and any that ran out of memory. The references' had like inputs, and are left out with their warnings. The first steps were stopped after six on purpose, which the DFT code can call a failure.", "run_times": ["relaxations with a learned potential, and not DFT (121 atoms): 40 s on one shared H100.", "search for poses with the learned potential PET-MAD-S 1.6.0 and D3 (121 atoms): 2,211 s on 16 vCPUs (AMD EPYC).", "r²SCAN+rVV10 first steps from several poses in the DFT code, 3 runs (121 atoms): 163 to 435 s each on 8 vCPUs (AMD EPYC).", "r²SCAN+rVV10 relaxation, 4 runs (121 atoms): 35 to 296 s each on 8 vCPUs (AMD EPYC).", "r²SCAN+rVV10 single point, 2 runs (121 atoms): 229 to 327 s each on 8 vCPUs (AMD EPYC).", "rev-vdW-DF2 and RPBE single points (121 atoms): 49 s on 8 vCPUs (AMD EPYC).", "HSE06 single point (121 atoms): 12 s on one H200.", "ωB97M-V single point (121 atoms): 19 s on one H200."]}